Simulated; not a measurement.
{"formula": "CsSrCrO4", "space_group": "P2_1/m", "property": "electric field gradients and quadrupole couplings", "method": {"name": "r²SCAN+U (U = 1 eV on Cr)", "program": "dft", "known_error": "In our tests on 74 crystals, none a known magnet or with a U, 83 quadrupole couplings lay typically 10% from the measured ones, but small ones can be far off, and in four salts with nearly degenerate d orbitals Fe's Mössbauer splittings were mostly 1.6 to 3 times too large."}, "notes": ["The gradients are for atoms at rest. Vzz is the tensor's principal value of largest size. A coupling is the size of eQVzz/h, for the isotope's tabulated quadrupole moment Q (Stone, IAEA, INDC(NDS)-0833, 2021). A site's number counts its element's sites in the structure's order.", "The gradients are those of the magnetic state, whose order, uneven filling of the orbitals or slight distortion can give a site a gradient or an asymmetry that the structure's symmetry forbids. Where it makes a site's atoms differ, the largest is given. An NQR line leaves out the hyperfine field of that order, which would split it.", "The remaining notes are on the crystal's structure and ground state.", "r²SCAN+U can choose the wrong magnetic order, or give one to a crystal that really has none."], "caution": "The crystal's structure or ground state is in some doubt; see the notes after the results.", "structure": {"cell": {"a": 6.073, "b": 5.907, "c": 7.981, "beta": 106.82}, "sites": [["Cs", "2e", 0.2057, 0.25, 0.4319], ["Sr", "2e", 0.2735, 0.25, 0.9514], ["Cr", "2e", 0.729, 0.25, 0.8327], ["O", "2e", 0.9066, 0.25, 0.7032], ["O", "2e", 0.9069, 0.25, 0.0405], ["O", "4f", 0.4519, 0.5239, 0.1925]], "relaxed_in": "r²SCAN+U (U = 1 eV on Cr)", "starting_structure": "a calculated one from the Alexandria database"}, "values": {"sites": {"Cs": {"Vzz_1e21_V_per_m2": 5.13, "asymmetry": 0.26, "isotope": "133Cs", "quadrupole_coupling_size_MHz": 0.426, "highest_NQR_line_MHz": 0.091}, "Sr": {"Vzz_1e21_V_per_m2": 3.88, "asymmetry": 0.54, "isotope": "87Sr", "quadrupole_coupling_size_MHz": 28.6, "highest_NQR_line_MHz": 4.65}, "Cr": {"Vzz_1e21_V_per_m2": 7.82, "asymmetry": 0.1, "isotope": "53Cr", "quadrupole_coupling_size_MHz": 28.4, "highest_NQR_line_MHz": 14.2}, "O1": {"Vzz_1e21_V_per_m2": -4.17, "asymmetry": 0.63, "Vzz_axis": "along b", "isotope": "17O", "quadrupole_coupling_size_MHz": 2.58, "highest_NQR_line_MHz": 0.725}, "O2": {"Vzz_1e21_V_per_m2": -4.35, "asymmetry": 0.75, "Vzz_axis": "along b", "isotope": "17O", "quadrupole_coupling_size_MHz": 2.69, "highest_NQR_line_MHz": 0.743}, "O3": {"Vzz_1e21_V_per_m2": -4.15, "asymmetry": 0.76, "Vzz_axis": "at 90° to its shortest bond (to Cr)", "isotope": "17O", "quadrupole_coupling_size_MHz": 2.57, "highest_NQR_line_MHz": 0.708}}}, "ground_state": {"method": "r²SCAN+U", "program": "dft", "energy_above_hull_meV_per_atom": 54, "magnetic_order": "ferromagnetic", "kind_of_order_is_decided_in_this_method": false}, "notes_on_the_results": {"notes": ["By Löwdin's projections, O1's p orbital along the axis of Vzz holds 1.69 electrons, and the two across it 1.57 each on average; O2's p orbital along the axis of Vzz holds 1.71 electrons, and the two across it 1.56 each on average; O3's p orbital along the axis of Vzz holds 1.70 electrons, and the two across it 1.57 each on average. These counts move charge from anions to cations, so they compare only between sites with like neighbours, and to about 0.03 electron. In our tests an imbalance of under 0.2 electron followed the gradient poorly.", "The remaining notes are on the crystal's structure and ground state.", "The magnetic order is undecided, since the lowest states are too close to rank with confidence.", "The electrons with a U may settle in several states, and this is the lowest that a search found in this cell.", "In our tests on oxides of tetravalent or pentavalent Cr, so narrow a gap in r²SCAN with a U was typically a quarter of HSE06's. So it may be several times too narrow, though the only one that we could set against measurement was too wide."]}, "run_times": {"this_property": ["r²SCAN+U single point with electric field gradients (14 atoms, 160 k-points, spin-polarised): 41 s on 16 vCPUs (Intel Xeon).", "r²SCAN+U single point (14 atoms, 160 k-points, spin-polarised): 43 s on 16 vCPUs (Intel Xeon).", "Together these used 22 vCPU-minutes."]}}